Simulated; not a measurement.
{"formula": "SrAg3F6", "space_group": "Cmmm", "property": "electric field gradients and quadrupole couplings", "method": {"name": "r²SCAN", "program": "dft", "known_error": "In our tests on 74 crystals, none a known magnet or with a U, 83 quadrupole couplings lay typically 10% from the measured ones, but small ones can be far off, and in four salts with nearly degenerate d orbitals Fe's Mössbauer splittings were mostly 1.6 to 3 times too large."}, "notes": ["The gradients are for atoms at rest. Vzz is the tensor's principal value of largest size. A coupling is the size of eQVzz/h, for the isotope's tabulated quadrupole moment Q (Stone, IAEA, INDC(NDS)-0833, 2021). A site's number counts its element's sites in the structure's order.", "The gradients are those of the magnetic state, whose order, uneven filling of the orbitals or slight distortion can give a site a gradient or an asymmetry that the structure's symmetry forbids. Where it makes a site's atoms differ, the largest is given. An NQR line leaves out the hyperfine field of that order, which would split it.", "The remaining notes are on the crystal's structure and ground state.", "r²SCAN can choose the wrong magnetic order, or give one to a crystal that really has none."], "caution": "Some of these results are doubtful; see the notes after them.", "values": {"sites": {"Ag1": {"Vzz_1e21_V_per_m2": 5.05, "asymmetry": 0.76}, "Ag2": {"Vzz_1e21_V_per_m2": 7.02, "asymmetry": 0.8}, "Sr": {"Vzz_1e21_V_per_m2": 3.82, "asymmetry": 0.77, "Vzz_axis": "along a", "isotope": "87Sr", "quadrupole_coupling_size_MHz": 28.1, "highest_NQR_line_MHz": 4.46}, "F1": {"Vzz_1e21_V_per_m2": -3.33, "asymmetry": 0.3}, "F2": {"Vzz_1e21_V_per_m2": 9.12, "asymmetry": 0.3}}}, "structure": {"cell": {"a": 7.473, "b": 11.511, "c": 3.917}, "sites": [["Ag", "2a", 0, 0, 0], ["Ag", "4f", 0.25, 0.25, 0.5], ["Sr", "2b", 0.5, 0, 0], ["F", "4j", 0, 0.3724, 0.5], ["F", "8p", 0.2093, 0.1212, 0]], "relaxed_in": "r²SCAN", "starting_structure": "a calculated one from the Alexandria database"}, "ground_state": {"method": "r²SCAN", "program": "dft", "energy_above_hull_meV_per_atom": 57, "magnetic_order": "antiferromagnetic"}, "notes_on_the_results": {"notes": ["Where the asymmetry is near 1, Vzz's sign and axis say little.", "The remaining notes are on the crystal's structure and ground state.", "Without a U, the gap in r²SCAN of a compound with moments on an open d shell can be several times too narrow."]}, "run_times": {"this_property": ["r²SCAN single point with electric field gradients (20 atoms, 128 k-points, spin-polarised): 23 s on 16 vCPUs (AMD EPYC)."]}}